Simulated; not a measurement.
{"formula": "Hf2Zr3Co2", "space_group": "C2/m", "property": "magnetic moments under pressure", "method": {"name": "r²SCAN, from cells of slightly less and more volume with the shape and atoms relaxed, at 0 K", "program": "dft", "known_error": "In our tests of r²SCAN on three strongly magnetic metals, the net moment's fall with pressure was within 12% of the measured one in two of them, but three times too small in YFe₂, and in 29 crystals whose d ln m/d ln V was 1 or more, another meta-GGA found no magnetic order in half, and typically differed by a factor of two in the rest."}, "notes": ["The values leave out spin–orbit coupling.", "The remaining notes are on the crystal's structure and ground state.", "r²SCAN puts the magnetic metals Cr, Fe and Co too low in energy beside many of their compounds, so one that has been made can seem unstable, most of all where that element is among its competing phases.", "r²SCAN can give a metal moments that are too large, or that the real one lacks, and can choose the wrong order."], "caution": "The crystal's structure or ground state is in some doubt; see the notes after the results.", "values": {"log_moment_slope_with_log_volume": 3.64, "hydrostatic_bulk_modulus_GPa": 110}, "structure": {"cell": {"a": 11.048, "b": 3.222, "c": 8.283, "beta": 114.09}, "sites": [["Hf", "4i", 0.3371, 0, 0.1801], ["Zr", "2a", 0, 0, 0], ["Zr", "4i", 0.1115, 0, 0.4378], ["Co", "4i", 0.3303, 0, 0.7679]], "relaxed_in": "r²SCAN", "starting_structure": "a calculated one from the Alexandria database"}, "ground_state": {"method": "r²SCAN", "program": "dft", "energy_above_hull_meV_per_atom": 89, "magnetic_order": "antiferromagnetic", "kind_of_order_is_decided_in_this_method": false}, "notes_on_the_results": {"notes": ["With 2% less and more volume (steps of 0.02 in ln V), and the shape and atoms relaxed, in the same magnetic order, the pressure changes by +2.27 and −2.12 GPa, which is a bulk modulus of 110 GPa. Each 1% of volume changes a by 0.35%, b by 0.36% and c by 0.37%, and the angles too.", "The integral of the spin density's size, which is 0.40 μB per atom, changes by −7.38% when squeezed and by +7.18% when stretched, so d ln m/d ln V is 3.64.", "The remaining notes are on the crystal's structure and ground state.", "The magnetic order is undecided, since the lowest states are too close to rank with confidence."]}, "run_times": {"this_property": ["r²SCAN relaxation in a fixed cell, 9 runs (14 atoms, 375 k-points, spin-polarised): from 74 s (2 steps) to 9.8 min (4 steps) on 16 vCPUs, summing to 26 min."]}}